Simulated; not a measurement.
{"material": "amorphous SiO₂/largely crystalline HfO₂ with an oxide layer of 75% Rb and 25% U", "family": "dipole layers between amorphous silica and largely crystalline hafnia", "design": {"dopant": "Rb", "codopant": "U", "share": 25}, "added_cations_1e14_per_cm2": {"Rb": 5.44, "U": 1.81}, "method": "Learned potentials made this structure. NEP89 quenched the two films, and PET-MAD relaxed them, and then, with every mass set to 25 u, melted the middle of the stack at 5000 K, held it at 3200 K for 4.5 ps, cooled it to 1400 K in 9 ps and then to 100 K, and relaxed it. r²SCAN at 500 eV (PAW, Γ point, dipole correction) then relaxed it for up to 12 steps, towards 0.12 eV/Å. Atoms tagged 0 stayed where the potentials put them, and those tagged 2 moved as one body. The undoped stacks' and crystalline oxides' values were calculated beforehand in the DFT code, with the same PAW files. A threshold shift is the vacuum step of a blank, which is the same stack with a layer of HfO₂, less this stack's.", "check_against_measurements": "This method missed its check: for six elements, differences between mean shifts were 0.32 V off, where 0.25 was allowed and predicting no change gives 0.44. That supports a large change's direction, and not its size. The other quantities are unchecked. No measured shift was compared for Rb. No measured shift was compared for U.", "limits": "There is no silicon channel, gate metal or fixed charge, and the layer was put at the interface by hand. The potentials have no explicit long-range electrostatics. PET-MAD's energies favour large dipoles more than r²SCAN's do, so it probably exaggerates differences between layers. The slab's free faces can set its gap. The melt's height is fixed by an assumed volume for each oxide, which the added thickness mostly repeats.", "note": "This is one small glass. Its step scatters from glass to glass by 0.6 to 1.2 V, depending on the layer, so only the mean of many is a prediction. A state's shares are as the DFT code divides it among the atoms, and another division would give other shares.", "zero_of_the_shifts": "The blank only adds HfO₂ to HfO₂, which should shift nothing, yet its vacuum step lies 0.26 ± 0.05 V from that of the stack with no layer, for an unknown cause. So the zero of these shifts is unsure by about that much, and those from the blank were mostly more negative than the measured ones.", "threshold_shift_of_all_cells_V": {"mean": -1.321, "standard_error": 0.109, "cells": 113, "mean_from_the_stack_with_no_layer": -1.048}, "r2SCAN": {"vacuum_step_hafnia_less_silica_eV": -0.194, "slab_gap_eV": 1.929, "highest_filled_state_shares": {"O": 0.95, "Si": 0.0, "Hf": 0.05, "U": 0.0, "Rb": 0.0}, "lowest_empty_state_shares": {"O": 0.09, "Si": 0.0, "Hf": 0.0, "U": 0.9, "Rb": 0.0}, "threshold_shift_V": -1.429, "largest_force_left_eV_per_angstrom": 0.118, "dopants": {"Rb": {"effective_coordination_number": 5.65, "oxygen_bond_angstrom": 2.919, "share_of_its_oxygens_on_Si": 0.55, "share_of_its_oxygens_on_Hf": 0.41}, "U": {"effective_coordination_number": 4.74, "oxygen_bond_angstrom": 2.025, "share_of_its_oxygens_on_Si": 0.08, "share_of_its_oxygens_on_Hf": 0.75}}, "Si_O_Si_bridges": 47, "oxygens_on_one_Si": 3, "O_O_bonds": 0}, "structure_from_the_learned_potentials": {"cell_angstrom": [10.5, 10.5, 30.0], "elements": "O Si O Si O O O Si Si Si Si O O O O O O O Si O O O O O O O O Si Si O O O Si Si Si Si O O O O O Si O Si Si O O Si O O O Si Si Si O O Si O O O O O O O O O O Si Si O O Si O O O O Hf O Hf O Hf O O O O O O O Hf O O O O Hf O Hf Hf Hf Hf Hf O O O O O O O O Hf Hf O O O O O O O O Hf Hf O O Hf O Hf O O Hf O Hf O Hf O O Hf O Hf O Hf Hf O Hf O O O O U O Rb O O Rb O O Rb Rb Rb O O Rb U", "tags": "11100011011101111000110011011101001011001111000111100000000100000100000112211211111112122112122122112222121111211122211212222222211211212212112211111111111111111", "positions_angstrom": [[8.421, 6.047, 12.094], [3.298, 2.032, 12.156], [6.722, 2.253, 10.313], [8.991, 2.382, 6.536], [5.299, 9.043, 7.435], [9.316, 6.219, 5.45], [2.656, 0.796, 12.982], [10.438, 0.218, 10.61], [4.609, 7.704, 8.018], [1.157, 3.385, 11.101], [6.418, 2.356, 11.949], [1.524, 10.276, 10.195], [9.418, 9.768, 7.798], [1.843, 8.892, 13.228], [7.167, 5.273, 9.947], [3.129, 7.0, 11.782], [4.108, 5.258, 9.913], [3.86, 3.095, 8.324], [1.38, 1.75, 6.895], [6.755, 5.609, 5.443], [2.277, 3.3, 12.351], [4.645, 7.734, 9.665], [10.026, 8.776, 5.449], [5.055, 3.831, 6.184], [6.852, 3.941, 12.272], [8.932, 0.812, 10.018], [8.08, 2.36, 7.89], [4.354, 6.589, 10.805], [9.946, 5.848, 11.464], [0.46, 6.989, 11.952], [10.437, 7.407, 7.648], [7.186, 1.248, 12.743], [5.292, 5.45, 6.116], [2.692, 6.386, 6.467], [2.583, 0.777, 9.539], [8.342, 5.941, 9.076], [5.701, 6.363, 11.742], [9.757, 5.806, 9.854], [0.071, 2.704, 6.808], [8.96, 0.892, 5.832], [1.852, 4.097, 9.817], [1.279, 10.421, 13.284], [0.057, 4.392, 11.8], [1.838, 7.334, 12.759], [9.948, 10.167, 6.299], [8.339, 5.241, 7.635], [8.464, 3.611, 5.617], [7.664, 1.462, 9.221], [10.473, 10.495, 12.282], [1.843, 6.311, 16.889], [4.829, 2.386, 12.48], [4.161, 2.634, 6.801], [5.199, 0.071, 7.95], [8.218, 5.172, 6.016], [0.951, 0.298, 6.297], [2.693, 2.35, 6.13], [10.4, 7.28, 6.017], [2.547, 5.174, 7.56], [3.906, 0.121, 8.928], [9.96, 9.044, 10.1], [8.208, 7.57, 8.917], [5.4, 6.366, 7.483], [3.919, 6.022, 5.433], [6.625, 0.3, 8.658], [1.715, 1.569, 8.458], [3.263, 1.775, 10.588], [4.995, 1.237, 6.824], [9.597, 8.398, 8.648], [3.162, 4.442, 8.888], [3.12, 7.67, 7.361], [1.366, 6.71, 5.615], [7.008, 5.368, 11.56], [2.499, 4.717, 19.322], [1.818, 9.718, 24.563], [1.819, 6.22, 24.567], [0.059, 4.234, 18.98], [4.206, 4.372, 20.364], [1.816, 2.718, 24.563], [4.15, 8.08, 20.408], [10.236, 4.739, 15.393], [4.013, 0.931, 20.424], [0.026, 8.042, 19.054], [2.979, 2.682, 20.739], [4.942, 6.224, 20.836], [2.892, 9.729, 20.685], [4.223, 4.47, 22.554], [8.103, 6.153, 20.415], [9.473, 4.476, 22.552], [2.969, 7.969, 24.139], [9.476, 7.617, 14.906], [9.886, 6.078, 17.527], [9.476, 7.968, 22.554], [0.797, 0.447, 14.739], [2.965, 0.969, 24.136], [6.744, 0.971, 22.75], [9.766, 3.825, 17.105], [0.383, 9.718, 23.034], [5.634, 6.22, 23.038], [9.062, 7.95, 20.398], [9.15, 4.51, 20.468], [9.47, 0.975, 22.551], [1.498, 4.47, 22.749], [9.509, 9.722, 24.502], [9.507, 2.723, 24.503], [8.103, 2.769, 20.684], [9.511, 6.22, 24.509], [5.407, 9.746, 20.874], [1.862, 6.524, 14.143], [1.387, 9.615, 19.28], [6.68, 2.678, 19.194], [6.748, 4.472, 22.748], [8.067, 9.757, 20.631], [7.928, 8.231, 18.661], [6.424, 9.862, 16.886], [4.219, 0.97, 22.553], [7.07, 6.22, 24.566], [4.26, 9.721, 24.511], [0.113, 9.818, 20.902], [0.537, 0.96, 16.735], [8.215, 0.971, 24.135], [0.18, 6.118, 20.855], [4.26, 6.218, 24.507], [8.219, 7.969, 24.138], [1.503, 7.97, 22.747], [2.966, 4.468, 24.137], [7.067, 2.722, 24.564], [6.75, 7.969, 22.749], [5.63, 2.721, 23.037], [7.069, 9.719, 24.564], [9.246, 0.962, 20.428], [0.183, 2.606, 20.912], [5.631, 9.719, 23.038], [2.484, 7.648, 19.333], [0.07, 0.953, 18.837], [0.38, 2.72, 23.034], [5.475, 2.703, 20.921], [8.217, 4.471, 24.137], [1.494, 0.969, 22.747], [1.523, 2.719, 19.364], [0.382, 6.221, 23.038], [9.369, 1.963, 16.35], [1.063, 6.215, 18.987], [4.225, 7.976, 22.556], [4.257, 2.72, 24.506], [7.922, 1.035, 18.787], [5.28, 4.057, 18.731], [0.33, 6.798, 15.816], [5.113, 8.332, 18.688], [8.11, 10.217, 14.811], [1.238, 2.797, 17.187], [8.078, 3.895, 18.257], [3.78, 9.11, 16.266], [0.45, 1.978, 10.839], [2.563, 0.961, 18.908], [9.409, 2.666, 13.567], [7.244, 9.189, 11.213], [2.868, 4.13, 15.232], [5.357, 1.054, 18.875], [1.223, 9.618, 17.207], [6.623, 6.16, 17.688], [6.677, 9.781, 18.786]]}, "structure_after_r2SCAN": {"cell_angstrom": [10.5, 10.5, 30.0], "elements": "O Si O Si O O O Si Si Si Si O O O O O O O Si O O O O O O O O Si Si O O O Si Si Si Si O O O O O Si O Si Si O O Si O O O Si Si Si O O Si O O O O O O O O O O Si Si O O Si O O O O Hf O Hf O Hf O O O O O O O Hf O O O O Hf O Hf Hf Hf Hf Hf O O O O O O O O Hf Hf O O O O O O O O Hf Hf O O Hf O Hf O O Hf O Hf O Hf O O Hf O Hf O Hf Hf O Hf O O O O U O Rb O O Rb O O Rb Rb Rb O O Rb U", "tags": "11100011011101111000110011011101001011001111000111100000000100000100000112211211111112122112122122112222121111211122211212222222211211212212112211111111111111111", "positions_angstrom": [[8.434, 5.997, 12.09], [3.312, 1.987, 12.129], [6.744, 2.241, 10.314], [8.991, 2.382, 6.536], [5.299, 9.043, 7.435], [9.316, 6.219, 5.45], [2.697, 0.721, 12.913], [10.461, 0.175, 10.598], [4.609, 7.704, 8.018], [1.165, 3.336, 11.09], [6.431, 2.32, 11.946], [1.53, 10.233, 10.138], [9.418, 9.768, 7.798], [1.998, 8.762, 13.039], [7.177, 5.249, 9.94], [3.153, 6.817, 11.771], [4.17, 5.215, 9.872], [3.86, 3.095, 8.324], [1.38, 1.75, 6.895], [6.755, 5.609, 5.443], [2.276, 3.24, 12.342], [4.646, 7.706, 9.666], [10.026, 8.776, 5.449], [5.055, 3.831, 6.184], [6.852, 3.907, 12.278], [8.952, 0.79, 10.004], [8.08, 2.36, 7.89], [4.388, 6.527, 10.788], [9.95, 5.77, 11.46], [0.488, 6.88, 11.95], [10.437, 7.407, 7.648], [7.188, 1.191, 12.725], [5.292, 5.45, 6.116], [2.692, 6.386, 6.467], [2.579, 0.764, 9.526], [8.342, 5.941, 9.076], [5.729, 6.327, 11.734], [9.755, 5.78, 9.848], [0.071, 2.704, 6.808], [8.96, 0.892, 5.832], [1.859, 4.094, 9.827], [1.389, 10.249, 13.205], [0.022, 4.297, 11.774], [1.877, 7.179, 12.752], [9.948, 10.167, 6.299], [8.339, 5.241, 7.635], [8.464, 3.611, 5.617], [7.678, 1.449, 9.222], [10.547, 10.406, 12.255], [1.876, 5.826, 16.864], [4.84, 2.345, 12.454], [4.161, 2.634, 6.801], [5.199, 0.071, 7.95], [8.218, 5.172, 6.016], [0.951, 0.298, 6.297], [2.693, 2.35, 6.13], [10.4, 7.28, 6.017], [2.547, 5.174, 7.56], [3.906, 0.121, 8.928], [9.965, 9.02, 10.097], [8.208, 7.57, 8.917], [5.4, 6.366, 7.483], [3.919, 6.022, 5.433], [6.625, 0.3, 8.658], [1.715, 1.569, 8.458], [3.259, 1.772, 10.56], [4.995, 1.237, 6.824], [9.597, 8.398, 8.648], [3.162, 4.442, 8.888], [3.12, 7.67, 7.361], [1.366, 6.71, 5.615], [7.028, 5.326, 11.554], [2.548, 4.057, 19.261], [1.856, 9.03, 24.463], [1.857, 5.532, 24.467], [0.092, 3.576, 18.902], [4.279, 3.693, 20.267], [1.854, 2.03, 24.463], [4.206, 7.393, 20.319], [10.378, 4.308, 15.326], [4.061, 0.261, 20.309], [0.088, 7.372, 18.948], [3.035, 2.004, 20.636], [5.006, 5.541, 20.744], [2.94, 9.067, 20.56], [4.261, 3.782, 22.454], [8.154, 5.474, 20.296], [9.51, 3.788, 22.452], [3.007, 7.281, 24.039], [9.458, 7.183, 14.971], [9.909, 5.447, 17.488], [9.514, 7.28, 22.454], [0.951, 0.101, 14.7], [3.003, 0.28, 24.036], [6.782, 0.283, 22.65], [9.842, 3.258, 17.002], [0.421, 9.03, 22.934], [5.672, 5.532, 22.938], [9.11, 7.275, 20.287], [9.2, 3.839, 20.403], [9.507, 0.287, 22.451], [1.536, 3.782, 22.649], [9.547, 9.034, 24.402], [9.545, 2.034, 24.403], [8.15, 2.105, 20.538], [9.549, 5.532, 24.409], [5.453, 9.063, 20.752], [1.885, 6.409, 14.159], [1.429, 8.944, 19.184], [6.733, 2.001, 19.051], [6.786, 3.783, 22.648], [8.109, 9.076, 20.521], [7.994, 7.568, 18.544], [6.476, 9.144, 16.765], [4.257, 0.282, 22.453], [7.108, 5.532, 24.466], [4.298, 9.033, 24.411], [0.159, 9.142, 20.787], [0.621, 0.38, 16.693], [8.252, 0.282, 24.035], [0.216, 5.454, 20.772], [4.298, 5.529, 24.407], [8.257, 7.281, 24.037], [1.541, 7.281, 22.647], [3.003, 3.78, 24.037], [7.105, 2.034, 24.464], [6.788, 7.28, 22.649], [5.668, 2.033, 22.937], [7.107, 9.03, 24.464], [9.281, 0.287, 20.327], [0.223, 1.94, 20.82], [5.669, 9.031, 22.938], [2.53, 6.972, 19.282], [0.123, 0.305, 18.751], [0.418, 2.032, 22.934], [5.533, 2.019, 20.8], [8.255, 3.782, 24.037], [1.532, 0.281, 22.647], [1.572, 2.07, 19.292], [0.42, 5.533, 22.938], [9.485, 1.395, 16.221], [1.128, 5.545, 18.942], [4.263, 7.287, 22.456], [4.295, 2.031, 24.406], [7.977, 0.339, 18.666], [5.331, 3.388, 18.618], [0.33, 6.383, 15.873], [5.16, 7.624, 18.586], [8.095, 9.893, 14.782], [1.308, 2.224, 17.127], [8.109, 3.198, 18.047], [3.8, 8.294, 16.228], [0.472, 1.922, 10.819], [2.6, 0.3, 18.769], [9.519, 2.369, 13.503], [7.196, 9.182, 11.211], [2.887, 3.713, 15.261], [5.404, 0.381, 18.751], [1.194, 8.933, 17.056], [6.718, 5.498, 17.534], [6.708, 9.09, 18.68]]}, "run_times": ["melt and quench of 2 cells with the learned potential PET-MAD, 64 runs (161 atoms): 2,244 to 7,553 s each on 4 vCPUs (AMD EPYC, Intel Xeon).", "r²SCAN relaxation, 122 runs (161 atoms): 326 to 2,683 s each on 16 vCPUs (AMD EPYC, Intel Xeon).", "HSE06 single point, 2 runs (161 atoms): 611 to 837 s each on 16 vCPUs (AMD EPYC)."]}